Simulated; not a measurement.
{"formula": "CsAcSnS3", "space_group": "P2_1/m", "property": "orbital make-up of the electronic states", "method": {"name": "r²SCAN+rVV10, with Löwdin's projections of the states", "program": "our DFT code", "known_error": "In our tests on 61 crystals, our DFT code and VASP agreed within 0.05 eV on a centre and 1 point on a share nine times in ten, but another choice of orbitals often changes a share by 10 to 60% of itself, and typically moves a centre by 0.1 eV, or by 0.3 for an early metal's d and 0.7 for a metal's p."}, "notes": ["Our DFT code projects the states on free atoms' orbitals, made orthogonal by Löwdin's method, and our own script averages over energy, so counts and shares are approximate.", "A shell's centre is the mean energy of the middle 80% of its filled states, over all its element's atoms, and its marks are the means around their 10% and 90% points. Its count includes its share of the bonds, so a formally empty shell has one too.", "Energies are from the valence-band top, and states are counted down to −12 eV, or −17 for Cs 5p, Ac 6d, Sn 5s, Sn 5p and S 3p. A shell may have gaps between its marks, so its centre is a mean and needn't be a level. Weight in a distant band can pull a mark far out, and the centre too.", "The shares of the highest filled and the lowest empty state are means over any states that are degenerate with them. Those within 0.3 eV can differ, since a flatter band nearby can outweigh that state.", "The rest of the states lies in shells that aren't named, such as most elements' outer s, or in no orbital, as between the atoms. Most metals' empty p shells aren't projected on, so their neighbours' counts and shares take in part of that weight.", "The empty d shell of Cs isn't projected on, so the other atoms' shares take in part of that weight.", "The d shell of Ac is wide enough to take in part of the neighbours' states, so its weight in the filled states can be too high.", "The f shell of Ac is empty in the free atom, so its count is mixed in from other states, and its weight in the filled states depends much on the projection.", "These states are calculated without spin–orbit coupling, which would split Cs 5p and Sn 5p.", "The remaining notes are on the crystal's structure and ground state.", "The gap in r²SCAN+rVV10 is typically 20 to 30% too narrow, by our tests."], "values": {"filled_shells": {"Cs 5p": {"electrons_per_atom": 6.0, "centre_eV": -8.41, "lower_mark_eV": -8.6, "upper_mark_eV": -8.2}, "Ac 6d": {"electrons_per_atom": 1.7, "centre_eV": null, "lower_mark_eV": null, "upper_mark_eV": -1.5}, "Ac 5f": {"electrons_per_atom": 0.5, "centre_eV": -2.54, "lower_mark_eV": -9.8, "upper_mark_eV": -1.0}, "Sn 5s": {"electrons_per_atom": 1.6, "centre_eV": -5.77, "lower_mark_eV": -10.3, "upper_mark_eV": -0.5}, "Sn 5p": {"electrons_per_atom": 1.9, "centre_eV": null, "lower_mark_eV": null, "upper_mark_eV": -1.0}, "S 3p": {"electrons_per_atom": 4.8, "centre_eV": -2.07, "lower_mark_eV": -4.0, "upper_mark_eV": -1.1}}, "shares_within_0.3_eV_of_the_valence_band_top_percent": {"S 3p": 50, "Sn 5s": 29, "Sn 5p": 11, "Ac 6d": 4, "Ac 5f": 2, "the rest": 6}, "shares_within_0.3_eV_of_the_conduction_band_bottom_percent": {"Sn 5p": 55, "S 3p": 14, "Sn 5s": 12, "Ac 5f": 2, "Ac 6d": 1, "the rest": 15}, "shares_of_the_highest_filled_state_percent": {"S 3p": 51, "Sn 5s": 30, "Sn 5p": 9, "Ac 6d": 3, "Ac 5f": 2, "the rest": 4}, "shares_of_the_lowest_empty_state_percent": {"Sn 5p": 55, "S 3p": 11, "Sn 5s": 10, "Ac 5f": 2, "Ac 6d": 1, "the rest": 20}}, "structure": {"cell": {"a": 8.878, "b": 4.257, "c": 11.741, "beta": 106.16}, "sites": [["Cs", "2e", 0.2435, 0.25, 0.2142], ["Ac", "2e", 0.8397, 0.25, 0.352], ["Sn", "2e", 0.3635, 0.25, 0.9349], ["S", "2e", 0.4077, 0.25, 0.7331], ["S", "2e", 0.8264, 0.25, 0.0923], ["S", "2e", 0.9215, 0.25, 0.6127]], "relaxed_in": "r²SCAN+rVV10", "starting_structure": "a calculated one from the Alexandria database"}, "ground_state": {"method": "r²SCAN+rVV10", "program": "our DFT code", "energy_above_hull_meV_per_atom": 60, "magnetic_order": "none"}, "notes_on_the_results": {"notes": ["Part of Ac 6d lies far down, among the s bands, which pull its lower mark down to −12.2 eV, and can pull its centre too, which comes out at −4.00 eV, so neither is given as a value.", "Part of Sn 5p lies far down, among the s bands, which pull its lower mark down to −11.6 eV, and can pull its centre too, which comes out at −3.88 eV, so neither is given as a value.", "The highest energy at which Cs 5p holds most of the states is −8.11 eV, and the next band begins 1.00 eV above that."]}, "run_times": {"this_property": ["Our DFT code, r²SCAN+rVV10 single point with density of states (12 atoms, 54 k-points, 455-point k-mesh for the density of states): 40 s on 16 vCPUs (Intel Xeon)."]}}